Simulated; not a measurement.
{"property": "energy of a planar fault", "host": "GaAs", "host_structure": "zinc-blende", "fault": "antiphase boundary on (1 1 0)", "condition": "−2% of biaxial strain", "series": ["The antiphase boundary on (1 1 0) in zinc-blende GaAs, by biaxial strain"], "definition": "The energy is the excess over the perfect crystal, for each unit of the fault's area. The two elements change places across the boundary, so that as built like atoms bond, as many of each. As it relaxed, its two sides moved 0.3 Å sideways from the ideal structure's. The strain lies in the fault's plane, and the crystal is free along the normal.", "method": "r²SCAN, with plane waves and PAW, in a periodic cell of 60 atoms with no vacuum, and two boundaries in its 61 Å. Its structure was searched for in the unstrained neutral crystal. The learned potential PET-MAD relaxed 4 shaken starts, and 4 in cells doubled in the plane. r²SCAN relaxed the ideal structure, the potential's lowest and a shake of the best, with the atoms and the cell's third vector free. No atom was added or removed. The best was then shaken and relaxed again with the biaxial strain, so a quite different form that this favours would be missed. The plane waves faded out smoothly about a cutoff of 390 eV, with Gaussian smearing of 0.01 eV, and energies are taken to zero width. It was relaxed on 7×5×1 k-points, and its energy is on 12×8×1. The DFT code's search for lower electronic states ran on each final structure, and included magnetic ones. HSE06, PBEsol and LDA repeated it as single points on r²SCAN's structures, at 300, 300 and 300 eV. The structures were scaled by 0.999 for PBEsol and 0.989 for LDA, which brings the pure host to that functional's own volume. HSE06 took the coarser mesh, and its energies add r²SCAN's change from that to the finer one. TASK gave band edges alone. There is no spin–orbit coupling, and no vibration or temperature. Neighbours are listed out to 2.99 Å, or to 1.22 times the nearest one's distance if that is more.", "known_errors": "Boundaries of this sort haven't been checked against measurements. Cells half as long again moved 14 faults' energies by 1.2 mJ/m² (0.5%) on average, and at most by 9 (2.5%). A search with about three times the starts changed none of 19 boundaries drawn at random. The effect of strain or of carriers hasn't been checked against measurements.", "fault_energy_mJ_per_m2": {"r2SCAN": 520, "HSE06": 528, "PBEsol": 447, "LDA": 458}, "agreement": "The methods agree on the sign. They span 81, or 17% of their mean size.", "band_edges": {"about": "These are one-electron levels of the repeated cell, with no exciton. Each shift is from the perfect crystal's edge, aligned by the atoms' potentials midway between faults, and a narrowing over the gap means that the bands overlap. r²SCAN looked for the edges at the crystal's valleys and along lines of the plane's zone, and the other functionals took its best k-points, which are in the cell's first two reciprocal vectors. A share is a level's within 4 Å of a fault's middle, where 27% of the atoms lie. A level that the fault binds weakly or repels depends on the faults' spacing. A shift away from the gap comes from the repetition, and a lone fault has none. Against 12 measured falls of an exciton's energy at stacking faults, HSE06's narrowing had a median error of 23% (0.03 eV). It was within 15% for six of seven faults in 4H-SiC and 78% too large for the (4,1) fault, and 31 to 52% too small in GaN, ZnO and GaAs. Other boundaries' levels weren't checked. Cells half as long again moved five narrowings by 0.02 eV (14%) on average, and more than doubled 3C-SiC's, which is polar.", "HSE06": {"perfect_gap_eV": 1.473, "narrowing_eV": 0.321, "last_filled_level": {"shift_eV": 0.14, "share_near_a_fault": 0.56, "k_in_the_plane": [0.0, 0.0]}, "first_empty_level": {"shift_eV": -0.182, "share_near_a_fault": 0.43, "k_in_the_plane": [0.5, 0.5]}}, "r2SCAN": {"perfect_gap_eV": 1.064, "narrowing_eV": 0.288, "last_filled_level": {"shift_eV": 0.127, "share_near_a_fault": 0.54, "k_in_the_plane": [0.0, 0.0]}, "first_empty_level": {"shift_eV": -0.161, "share_near_a_fault": 0.43, "k_in_the_plane": [0.5, 0.5]}}, "TASK": {"perfect_gap_eV": 1.734, "narrowing_eV": 0.505, "last_filled_level": {"shift_eV": 0.195, "share_near_a_fault": 0.58, "k_in_the_plane": [0.0, 0.0]}, "first_empty_level": {"shift_eV": -0.309, "share_near_a_fault": 0.48, "k_in_the_plane": [0.5, 0.5]}}, "agreement_on_the_narrowing": "The methods agree on the sign. They span 0.217, or 58% of their mean size."}, "at_the_fault_r2SCAN": {"energy_for_each_cell_of_the_plane_meV": 707.7, "area_of_that_cell_ang2": 21.82, "on_the_coarser_mesh_mJ_per_m2": 520, "expansion_along_the_normal_ang": 0.046, "nearest_inequivalent_atoms": [{"element": "Ga", "height_ang": -5.1, "neighbours_ang": "2 As at 2.420, 2 As at 2.436", "bader_charge_e": 0.77}, {"element": "As", "height_ang": -5.07, "neighbours_ang": "2 Ga at 2.420, 2 Ga at 2.450", "bader_charge_e": -0.77}, {"element": "As", "height_ang": -3.08, "neighbours_ang": "2 Ga at 2.417, 1 Ga at 2.434, 1 Ga at 2.446", "bader_charge_e": -0.78}, {"element": "Ga", "height_ang": -3.05, "neighbours_ang": "2 As at 2.417, 1 As at 2.451, 1 As at 2.473", "bader_charge_e": 0.77}, {"element": "As", "height_ang": -1.06, "neighbours_ang": "2 Ga at 2.442, 1 As at 2.443, 1 Ga at 2.473", "bader_charge_e": -0.53}, {"element": "Ga", "height_ang": -0.96, "neighbours_ang": "1 Ga at 2.408, 3 As at 2.443", "bader_charge_e": 0.54}]}, "perfect_crystal_r2SCAN": {"space_group": "F-43m (216)", "unstrained_cell_to_which_the_indices_refer": {"a_ang": 5.668, "b_ang": 5.668, "c_ang": 5.668, "alpha": 90.0, "beta": 90.0, "gamma": 90.0}, "bulk_modulus_at_fixed_shape_and_sites_GPa": 72, "unstrained_gap_eV": 0.96, "stress_xx_yy_zz_GPa_tension_positive": [-3.9, -2.9, 0.0], "atoms": [{"element": "Ga", "neighbours_ang": "2 As at 2.420, 2 As at 2.442", "bader_charge_e": 0.78}, {"element": "As", "neighbours_ang": "2 Ga at 2.420, 2 Ga at 2.442", "bader_charge_e": -0.78}]}, "structure_r2SCAN": {"space_group": "Pmma (51)", "cell_ang": [[3.928, 0.0, 0.0], [0.0, 5.555, 0.0], [0.0, 0.0, 60.89]], "atoms_ang": ["Ga 1.963 2.942 0.970", "As -0.001 4.356 0.973", "Ga -0.001 0.165 3.001", "As 1.963 1.579 2.995", "Ga 1.963 2.942 5.019", "As -0.001 4.357 5.031", "Ga -0.001 0.164 7.062", "As 1.963 1.578 7.043", "Ga 1.963 2.940 9.065", "As -0.001 4.354 9.094", "Ga -0.001 0.182 11.119", "As 1.963 1.591 11.091", "Ga 1.963 2.813 13.209", "As -0.001 4.260 13.104", "As -0.001 -0.092 15.230", "Ga 1.963 1.355 15.125", "As 1.963 2.578 17.243", "Ga -0.001 3.987 17.215", "As -0.001 -0.185 19.240", "Ga 1.963 1.229 19.269", "As 1.963 2.590 21.291", "Ga -0.001 4.004 21.272", "As -0.001 -0.188 23.303", "Ga 1.963 1.226 23.315", "As 1.963 2.590 25.339", "Ga -0.001 4.004 25.333", "As -0.001 -0.188 27.361", "Ga 1.963 1.227 27.364", "As 1.963 2.590 29.389", "Ga -0.001 4.004 29.389", "As -0.001 -0.188 31.418", "Ga 1.963 1.227 31.415", "As 1.963 2.590 33.440", "Ga -0.001 4.004 33.446", "As -0.001 -0.188 35.476", "Ga 1.963 1.226 35.464", "As 1.963 2.590 37.488", "Ga -0.001 4.004 37.507", "As -0.001 -0.185 39.539", "Ga 1.963 1.229 39.510", "As 1.963 2.578 41.536", "Ga -0.001 3.987 41.564", "As -0.001 -0.092 43.549", "Ga 1.963 1.355 43.654", "Ga 1.963 2.813 45.570", "As -0.001 4.260 45.675", "Ga -0.001 0.182 47.660", "As 1.963 1.591 47.688", "Ga 1.963 2.940 49.714", "As -0.001 4.354 49.685", "Ga -0.001 0.164 51.717", "As 1.963 1.578 51.736", "Ga 1.963 2.942 53.760", "As -0.001 4.357 53.748", "Ga -0.001 0.165 55.778", "As 1.963 1.579 55.784", "Ga 1.963 2.942 57.809", "As -0.001 4.356 57.806", "Ga -0.001 0.164 59.834", "As 1.963 1.578 59.834"]}, "run_times": ["r²SCAN relaxation of the perfect crystal, in the DFT code (2 atoms): 9 s on 8 vCPUs (AMD EPYC).", "a search of a boundary's structures on the learned potential PET-MAD (60 atoms): 38 s on 16 vCPUs (AMD EPYC).", "r²SCAN relaxation of a fault, with single points of it and of the perfect crystal, in the DFT code (60 atoms): 899 s on 16 vCPUs (AMD EPYC).", "r²SCAN relaxation of a fault under its strain or carriers, with single points of it and of the perfect crystal, in the DFT code (60 atoms): 640 s on 16 vCPUs (AMD EPYC).", "HSE06 single points on r²SCAN's structures, in the DFT code (60 atoms): 906 s on 16 vCPUs (AMD EPYC).", "PBEsol search for the perfect crystal's volume, in the DFT code (2 atoms): 3 s on 8 vCPUs (AMD EPYC).", "PBEsol single points on r²SCAN's structures, in the DFT code (60 atoms): 297 s on 16 vCPUs (Intel Xeon).", "LDA search for the perfect crystal's volume, in the DFT code (2 atoms): 4 s on 8 vCPUs (AMD EPYC).", "LDA single points on r²SCAN's structures, in the DFT code (60 atoms): 218 s on 16 vCPUs (AMD EPYC).", "TASK single points on r²SCAN's structures, in the DFT code (60 atoms): 470 s on 16 vCPUs (AMD EPYC)."]}